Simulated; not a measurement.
{"formula": "Ba3Ru2O7", "space_group": "Cmmm", "property": "Mössbauer parameters", "of": {"nucleus": "99Ru"}, "method": {"name": "r²SCAN+rVV10", "program": "dft", "known_error": "In our tests its isomer shifts missed 11 measured ones by 0.06 mm/s on average, of a range of 1.9."}, "notes": ["The parameters are for atoms at rest. Velocities are for the γ ray of 89.4 keV. The coupling is eQVzz, for the excited level's tabulated quadrupole moment Q of +231 mb (Stone, IAEA, INDC(NDS)-0833, 2021).", "The hyperfine field rests on the calculated magnetic order, leaves out its orbital and dipolar parts, which can be as large, and isn't given as a value. In our tests on two oxides, with parallel spins, it was 0.9 and 2.9 times the measured one.", "The isomer shift is against Ru metal, from the density at the nucleus by a straight line that is fitted to the measured shifts of 11 sites. Four of those are complex ions, which we calculated in salts of our own choice. We haven't compared this nucleus's calculated couplings with measured ones.", "The gradients are those of the magnetic state, whose order, uneven filling of the orbitals or slight distortion can give a site a gradient or an asymmetry that the structure's symmetry forbids.", "The gradient at Ru depends on how its open d shell is filled, which spin–orbit coupling, left out here, can change. In our tests on four salts of Fe with nearly degenerate d orbitals, the splittings were mostly 1.6 to 3 times too large.", "The remaining notes are on the crystal's structure and ground state.", "Without a U, r²SCAN+rVV10 can turn an insulating oxide or halide with moments into a metal.", "r²SCAN+rVV10 can give a metal moments that are too large, or that the real one lacks, and can choose the wrong order."], "caution": "Some of these results are doubtful; see the notes after them.", "values": {"sites": {"Ru": {"isomer_shift_mm_per_s": -0.35, "quadrupole_coupling_mm_per_s": 0.21, "Vzz_1e21_V_per_m2": 2.73, "asymmetry": 0.19, "Vzz_axis": "along a (towards a neighbouring O)", "contact_hyperfine_field_T": null}}}, "structure": {"cell": {"a": 4.038, "b": 21.51, "c": 3.958}, "sites": [["Ba", "2a", 0, 0, 0], ["Ba", "4i", 0, 0.1803, 0], ["Ru", "4j", 0, 0.4059, 0.5], ["O", "2c", 0.5, 0, 0.5], ["O", "4i", 0, 0.4054, 0], ["O", "4j", 0, 0.094, 0.5], ["O", "4j", 0, 0.314, 0.5]], "relaxed_in": "r²SCAN+rVV10", "starting_structure": "a calculated one from the Alexandria database"}, "ground_state": {"method": "r²SCAN+rVV10", "program": "dft", "energy_above_hull_meV_per_atom": 65, "magnetic_order": "ferromagnetic", "kind_of_order_is_decided_in_this_method": false}, "notes_on_the_results": {"notes": ["At Ru, a coarser mesh of k-points changes the quadrupole coupling by 0.04 mm/s.", "At Ru the calculation gives a contact hyperfine field of −36.9 T, counted as positive along the crystal's net spin moment.", "By Löwdin's projections, Ru's d orbitals hold 6.27 electrons, and dxy + dx²−y² − (dxz + dyz)/2 − dz² is −0.03, with z along the axis of Vzz. These counts move charge from anions to cations, so they compare only between sites with like neighbours, and to about 0.03 electron. A positive imbalance makes Vzz more positive, but uneven p orbitals, which aren't counted, often outweigh it.", "The remaining notes are on the crystal's structure and ground state.", "Another structure of this formula, one built by analogy with a form of Sr₃Ru₂O₇, in space group I4/mmm, lies 62 meV per atom below the crystal.", "The magnetic order is undecided, since the lowest states are too close to rank with confidence.", "The ground state leaves out spin–orbit coupling, which is strong on Ru, and can change or remove the moments, and with them the order and any gap."]}, "run_times": {"this_property": ["r²SCAN+rVV10 single point with electric field gradients, 2 runs (12 atoms, spin-polarised): 28 s (528 k-points) and 49 s (1,024 k-points) on 16 vCPUs (AMD EPYC).", "r²SCAN+rVV10 single point (12 atoms, 528 k-points, spin-polarised): 32 s on 16 vCPUs (AMD EPYC).", "Together these used 29 vCPU-minutes."]}}